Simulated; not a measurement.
{"series": "Loss of Cl from SiClₙ(OiPr)₄₋ₙ as a radical, in the gas", "what_changes": "the number of Cl ligands, n", "about": "These values are gathered from the members' own records, and the series may have further members that aren't given here. A pair of members is compared in the methods that have both. The methods disagree on it if two put it in opposite orders, each by more than any stated margin, and it's otherwise too close to tell if one is within that margin. Signs are counted likewise. A percentage is null where the mean size is within the margin. Agreement between methods doesn't show that they're right.", "quantities": [{"quantity": "the reaction's enthalpy at 298 K, in kJ/mol", "methods_and_checks": ["Single points, in Gaussian bases, on PBE0-D3(BJ) structures, with shared vibrational and spin–orbit terms. CCSD(T) is in a triple-zeta basis, with MP2's correction to quadruple zeta. A member may never have been made. The check that follows covers only the members that are marked as within it. On 36 measured main-group bond enthalpies (nearly all to H, halogens or alkyls, and none of them to Ga or In), ωB97M-V is off by a mean of 10 kJ/mol (3.1%), and passes the marks that were set beforehand."], "members": [{"member": "SiCl(OiPr)3", "note": "It's within the check.", "ωB97M-V": 517.3, "PBE0-D3(BJ)": 496.2, "r²SCAN-D4": 494.6, "ωB97M(2)": 508.8, "CCSD(T)": 503.9}, {"member": "SiCl2(OiPr)2", "note": "It's within the check.", "ωB97M-V": 494.9, "PBE0-D3(BJ)": 474.3, "r²SCAN-D4": 473.5, "ωB97M(2)": 487.6, "CCSD(T)": 482.5}, {"member": "SiCl3(OiPr)", "note": "It's within the check.", "ωB97M-V": 477.8, "PBE0-D3(BJ)": 457.9, "r²SCAN-D4": 456.4, "ωB97M(2)": 472.9, "CCSD(T)": 467.5}, {"member": "SiCl4", "note": "It's within the check.", "ωB97M-V": 462.3, "PBE0-D3(BJ)": 443.7, "r²SCAN-D4": 441.7, "ωB97M(2)": 458.3, "CCSD(T)": 452.2}], "agreement": {"margin": 4.0, "all methods": {"on_each_member's_sign": {"agree": 4, "disagree": 0}, "on_each_pair's_order": {"agree": 6, "disagree": 0}}, "PBE0-D3(BJ) against ωB97M-V": {"on_each_member's_sign": {"agree": 4, "disagree": 0}, "on_each_pair's_order": {"agree": 6, "disagree": 0}, "mean_difference": -20.0, "mean_absolute_difference_as_percent_of_the_mean_size": 4.1, "mean_absolute_difference_in_changes_between_members_as_percent_of_their_mean_size": 4.5}, "r²SCAN-D4 against ωB97M-V": {"on_each_member's_sign": {"agree": 4, "disagree": 0}, "on_each_pair's_order": {"agree": 6, "disagree": 0}, "mean_difference": -21.5, "mean_absolute_difference_as_percent_of_the_mean_size": 4.4, "mean_absolute_difference_in_changes_between_members_as_percent_of_their_mean_size": 3.5}, "ωB97M(2) against ωB97M-V": {"on_each_member's_sign": {"agree": 4, "disagree": 0}, "on_each_pair's_order": {"agree": 6, "disagree": 0}, "mean_difference": -6.17, "mean_absolute_difference_as_percent_of_the_mean_size": 1.3, "mean_absolute_difference_in_changes_between_members_as_percent_of_their_mean_size": 8.7}, "CCSD(T) against ωB97M-V": {"on_each_member's_sign": {"agree": 4, "disagree": 0}, "on_each_pair's_order": {"agree": 6, "disagree": 0}, "mean_difference": -11.5, "mean_absolute_difference_as_percent_of_the_mean_size": 2.4, "mean_absolute_difference_in_changes_between_members_as_percent_of_their_mean_size": 6.6}}}, {"quantity": "the length of the bond that breaks, in Å", "methods_and_checks": ["Relaxed in PBE0-D3(BJ), in the DFT code. On 33 measured gas-phase bond lengths, PBE0-D3(BJ) is off by a mean of 0.009 Å (0.5%), and passes the marks that were set beforehand."], "members": [{"member": "SiCl(OiPr)3", "PBE0-D3(BJ)": 2.069}, {"member": "SiCl2(OiPr)2", "PBE0-D3(BJ)": 2.051}, {"member": "SiCl3(OiPr)", "PBE0-D3(BJ)": 2.036}, {"member": "SiCl4", "PBE0-D3(BJ)": 2.022}]}]}